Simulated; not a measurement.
{"formula": "IrAuZn2", "space_group": "Cmmm", "property": "Mössbauer parameters", "of": {"nucleus": "193Ir"}, "method": {"name": "r²SCAN", "program": "dft", "known_error": "These runs use's own PAW data, which differ from the ground state's."}, "notes": ["Spin–orbit coupling is left out, which can move the gradients at and beside Ir and Au. In our tests it moved some heavy elements' by next to nothing, and Bi's in Bi₂Se₃ by over half."], "values": {"sites": {"Ir": {"isomer_shift_mm_per_s": -1.15, "quadrupole_splitting_mm_per_s": 2.73, "Vzz_1e21_V_per_m2": 16.7, "asymmetry": 0.63, "Vzz_axis": "along b"}}}, "structure": {"cell": {"a": 5.714, "b": 6.715, "c": 3.012}, "sites": [["Ir", "2a", 0, 0, 0], ["Au", "2b", 0.5, 0, 0], ["Zn", "4f", 0.25, 0.25, 0.5]], "relaxed_in": "r²SCAN", "starting_structure": "a calculated one from the Alexandria database"}, "ground_state": {"method": "r²SCAN", "program": "dft", "energy_above_hull_meV_per_atom": 3, "magnetic_order": "none"}, "notes_on_the_results": {"notes": ["The parameters are for atoms at rest. Velocities are for the γ ray of 73 keV. The splitting has the sign of eQVzz, for the ground level's tabulated quadrupole moment Q of +751 mb (Stone, IAEA, INDC(NDS)-0833, 2021).", "By Löwdin's projections in the DFT code, Ir's d orbitals hold 8.53 electrons, and dxy + dx²−y² − (dxz + dyz)/2 − dz² is −0.10, with z along the axis of Vzz. These counts move charge from anions to cations, so they compare only between sites with like neighbours, and to about 0.03 electron. A positive imbalance makes Vzz more positive, but uneven p orbitals, which aren't counted, often outweigh it.", "The isomer shift is against Ir metal, from the density at the nucleus by a straight line that is fitted to the measured shifts of 7 sites. So few sites make the known error itself unsure, and five of them are complex ions, which we calculated in salts of our own choice."]}, "run_times": {"this_property": ["r²SCAN single point with electric field gradients (4 atoms, 17,640 k-points): 2.9 min on 4 vCPUs (Intel Xeon).", "r²SCAN single point with electric field gradients on a coarser k-mesh as a check (4 atoms, 6,750 k-points): 30 s on 4 vCPUs (Intel Xeon).", "r²SCAN single point (4 atoms, 3,718 k-points): 32 s on 4 vCPUs (AMD EPYC).", "Together these used 16 vCPU-minutes."]}}